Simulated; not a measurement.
{"subject": "2H-WS₂ with As on 2.08% of the S sites (7.7×10²⁰ cm⁻³)", "series": ["Dopants on 2.08% of the S sites of 2H-WS₂ (7.7×10²⁰ cm⁻³)", "As on S in 2H-WS₂"], "host": {"name": "2H-WS₂", "space_group": "P6_3/mmc", "conventional_vectors_ang": {"a": [3.17, 0.0, 0.0], "b": [-1.585, 2.746, 0.0], "c": [0.0, 0.0, 12.494]}, "about": "Its lattice was relaxed beforehand in our DFT code, with r²SCAN+rVV10. It's the bulk layered crystal, and not a monolayer. Where the cell has several layers, only one holds a dopant.", "conduction_edge_at": "0.53 of the way from Γ to K", "valence_edge_at": "Γ"}, "cell": {"about": "One neutral dopant in a periodic cell with the undoped lattice, so the dopants form an ordered array, all of them substitutional, with no pairs, clusters or compensating defects. It doesn't show whether so much can be dissolved, or how much of it would be active in a real sample. In particular, one neutral dopant can't form a negative DX centre by taking another's electron.", "formula": "W24S47As", "nearest_dopants_apart_ang": 11.0, "vectors_ang": [[0.0, -10.983, 0.0], [-9.511, -5.491, 0.0], [0.0, 0.0, -12.494]]}, "structure": {"method": "r²SCAN+rVV10 in VASP 6.6.1 (our patched build), on a k-mesh of 3×3×3, through Γ, with our own optimiser. PBEsol first relaxed 6 starts with no symmetry in a cell of 72 atoms: the dopant on its site, with its neighbours moved out or in, with a bond broken in either of two ways, and shaken. r²SCAN+rVV10 then relaxed the lowest few there, each with the symmetry that it nearly had, and the best once more with no symmetry and a bond stretched. A form with less symmetry is taken only if it's lower by about 0.03 eV. In r²SCAN+rVV10, a dopant whose valence differs from the replaced atom's began with a moment, and unless one is given lost it, or was lower without it. A hybrid's own relaxation, which wasn't run, might trap a carrier that this leaves free.", "site": "S site, beside 3 W", "point_group": "3m", "keeps_the_site's_symmetry": true, "dopant's_move_ang": 0.19, "bonds_ang": ["W 2.537", "W 2.537", "W 2.537"], "the_replaced_atom's_bonds_ang": ["W 2.409", "W 2.409", "W 2.409"], "atoms_near_the_dopant_ang": ["As 0.000 0.000 0.000", "W 0.000 1.837 1.750", "W -1.591 -0.918 1.750", "W 1.591 -0.918 1.750", "S -1.586 -2.749 0.194", "S 3.174 0.002 0.194", "S 1.586 -2.749 0.194", "S -1.588 2.748 0.194", "S -3.174 0.001 0.194", "S 1.588 2.748 0.194", "S 0.000 0.000 3.295", "S 0.000 1.830 -2.928", "S -1.585 -0.915 -2.928", "S 1.585 -0.915 -2.928", "W 3.178 1.835 1.755", "W 0.000 -3.670 1.755", "W -3.178 1.835 1.755"]}, "lattice_strain": {"method": "r²SCAN+rVV10 in VASP 6.6.1 (our patched build): the doped cell's stress, less the undoped cell's and corrected for the plane waves' cutoff and the forces left on its atoms, over the host's stiffness. This is the strain that would free the cell, to first order, averaged over the dopant's orientations. It includes the free carriers' own effect. The bands below are at the undoped lattice, and the gap's further change is the undoped host's under this strain, in r²SCAN+rVV10.", "known_error": "Against measured lattices, for 17 dopants in Si, Ge, diamond, GaAs, GaSb and two oxides, the median error in the strain over the dopants' density was 0.25 Å³, or 9%, with every sign right, which passed our check. In those oxides, Nb's in SrTiO₃ was 1% too large, and Sn's in In₂O₃ 37% too small. It has no layered host.", "mean_linear_strain_percent": -0.07, "by_axis_percent": {"across c": 0.231, "along c": -0.672}, "linear_strain_over_the_dopants'_density_ang3": -0.91, "gap's_further_change_eV": -0.038}, "bands": {"method": "Each method is a self-consistent run in VASP 6.6.1 (our patched build) on the structure above, with a Gaussian smearing of 0.08 eV and no spin–orbit coupling. Our own script unfolds its orbitals by projecting them on the host's Bloch states. A doped cell's band edge is where most of the weight of the host's edge state has gone, so the dopant's own states may lie in the gap beyond it. Where the dopant splits degenerate states, an edge or valley is the mean of those that fold onto one k-point of the cell. Changes are from the same cell with no dopant, and an edge's own shift is against the mean potential at the cores of the host's atoms beyond the dopant's neighbours. A share on an atom is that of the weight within all the atoms' spheres. Carriers count as free where over half of their orbital (or 35%, if that gives a whole number of them) lies on the host's few states nearest the edge, or nearly all on its nearest dozen, and the edge itself holds some. Two filled orbitals that share one such state evenly count as one. The plane waves reach 330 eV, with the PAW files As_GW, S_GW and W_sv. The undoped host's Fermi surface for that many carriers comes from fine k-meshes of its primitive cell, in the same method, at 0 K, and gives the rigid bands' values. The unfolded band's shift and slope at 2 pairs of k-points then give the values with the dopant, and those with the same carriers in a uniform background in its place. Those points lie away from the array's Bragg planes, on HSE06's surface for the nearest of 0.5, 1, 2 or 3 carriers in the cell. An ordered array also slows an orbital just by mixing in the host's states that it folds nearby, as a random alloy wouldn't. So the slope is divided by that which the same mixture of up to 14 of the nearest would have in the rigid bands. The Fermi level and the edges keep the array's repulsion between those states, except among nearly level ones, whose mean is taken. The optical mass is ne²/ε₀ωp², with ωp unscreened, so a measured plasma edge lies lower by about √ε∞. It has no enhancement by phonons. None of these functionals has the carriers' dynamical screening, which narrows a real doped crystal's gap, and only the hybrid has part of their exchange. The array folds host states near the valence edge onto each other, and the dopant's self-consistent potential mixes them. The scattering potential is the root-mean-square matrix element between those that first become nearly level, about 0.67 eV from the edge and 0.66 Å⁻¹ apart, times the cell's volume. Where a second band is nearly level at the same wavevector, the mean includes the element with it too, which may be zero by symmetry. In the Born approximation the rate of scattering between them goes as its square. It isn't a mobility, and says nothing of scattering between other states. It's left out where the dopant mixes them strongly with further levels.", "known_error": "The masses missed our check against measured plasma energies: for 10 pairs of host and dopant, HSE06's median error was 32%, and the meta-GGAs' 19 to 34%. In HSE06, Mo in In₂O₃ got no mass, and counts as a miss. P in Ge was within 1%, Sn in In₂O₃ about 10% too light, C in GaAs 45% too heavy, and Nb in SrTiO₃ 65% too light. Two labs' masses for Al in ZnO themselves differ by a factor of 1.8. The rise of the absorption edge, or of the Fermi level over the valence edge, missed our check: for 10 donors in oxides and GaN, HSE06's was always above the measured one, by a median of 0.24 eV, or 82%, and the meta-GGAs' by 0.23 to 0.29 eV. It had the right order in 39 of the 41 pairs of one lab's samples that differ by over 0.05 eV. The gap's narrowing by carriers missed our check: for Si in β-Ga₂O₃ and Zn in GaAs, HSE06 gave only about 12% of that inferred from measurements, and the meta-GGAs about 5%. In our tests on F in ZnO and Al in Si, a cutoff of 620 eV with finer grids moved the meta-GGAs' change of gap, Fermi level and mass by at most 1%. For Al in 54 atoms of Si, a finer k-mesh moved HSE06's by 3%, 1% and under 1%. The array's shape matters. For 147 dopants in two shapes of cell, scaled to one concentration, r²SCAN's change of gap differed by a median of 0.012 eV (28% of it), and for one in ten by over 0.04 eV, or more than its own size. Between two shapes of cell, for 120 donors and acceptors in r²SCAN, the dopant's effect on the Fermi level differed by a median of 0.006 eV (2% of its depth), and for one in ten by over 0.04 eV (9%). Its effect on the mass differed by under 4% of the mass for nine in ten. ", "HSE06, a screened hybrid": {"k_mesh": "2×2×2, shifted off Γ", "spin": "It was run without spin.", "outcome": "Each dopant gives 1 free hole to the host's valence band, or 7.7×10²⁰ cm⁻³.", "undoped_gap_eV": 1.576, "gap_change_eV": -0.096, "conduction_edge": {"shift_eV": 0.026, "weight_kept_percent": 99, "on_the_dopant_percent": 0.2}, "valence_edge": {"shift_eV": 0.122, "weight_kept_percent": 97, "on_the_dopant_percent": 2.2}, "next_valleys": [{"band": "conduction", "at": "0.25 of the way from K to H", "from_the_edge_when_undoped_eV": 0.122, "change_eV": 0.01}], "free_holes": {"with_the_dopant": {"fermi_level_below_the_valence_edge_eV": 0.452, "fermi_level_below_the_conduction_edge_eV": 1.932, "optical_mass_in_electron_masses": 0.723, "unscreened_plasma_energy_eV": 1.21}, "undoped_in_a_uniform_background": {"gap_change_eV": -0.039, "fermi_level_below_the_valence_edge_eV": 0.469, "optical_mass_in_electron_masses": 0.702, "unscreened_plasma_energy_eV": 1.23}, "undoped_with_rigid_bands": {"fermi_level_below_the_valence_edge_eV": 0.454, "optical_mass_in_electron_masses": 0.721, "optical_mass_by_axis": {"across c": 0.682, "along c": 0.817}, "unscreened_plasma_energy_eV": 1.21, "states_at_the_fermi_level_per_eV_cm3": 2.9e+21}}, "band_at_the_fermi_surface": {"slope_over_the_undoped_band's": 1.0, "at_each_pair_of_k_points": [1.0, 1.0], "with_only_the_seven_nearest_put_down_to_the_array": 0.99, "with_the_array's_own_slowing": 0.96, "weight_kept_percent": 92, "on_the_dopant_percent": 3.5, "mostly_in_its_shell": "p", "on_the_replaced_atom_when_undoped_percent": 0.7}, "scattering_potential_for_holes_eV_ang3": 50.0}, "r²SCAN, a meta-GGA": {"k_mesh": "5×5×5, through Γ", "spin": "It was run without spin.", "outcome": "Each dopant gives 1 free hole to the host's valence band, or 7.7×10²⁰ cm⁻³.", "undoped_gap_eV": 1.149, "gap_change_eV": -0.058, "conduction_edge": {"shift_eV": 0.021, "weight_kept_percent": 97, "on_the_dopant_percent": 0.2}, "valence_edge": {"shift_eV": 0.078, "weight_kept_percent": 97, "on_the_dopant_percent": 2.1}, "next_valleys": [{"band": "conduction", "at": "0.25 of the way from K to H", "from_the_edge_when_undoped_eV": 0.168, "change_eV": 0.019}], "free_holes": {"with_the_dopant": {"fermi_level_below_the_valence_edge_eV": 0.403, "fermi_level_below_the_conduction_edge_eV": 1.495, "optical_mass_in_electron_masses": 0.799, "unscreened_plasma_energy_eV": 1.15}, "undoped_in_a_uniform_background": {"gap_change_eV": 0.009, "fermi_level_below_the_valence_edge_eV": 0.423, "optical_mass_in_electron_masses": 0.774, "unscreened_plasma_energy_eV": 1.17}, "undoped_with_rigid_bands": {"fermi_level_below_the_valence_edge_eV": 0.424, "optical_mass_in_electron_masses": 0.772, "optical_mass_by_axis": {"across c": 0.728, "along c": 0.878}, "unscreened_plasma_energy_eV": 1.17, "states_at_the_fermi_level_per_eV_cm3": 3.1e+21}, "rigid_bands'_change_with_spin_orbit_coupling": {"fermi_level's_depth_eV": -0.001, "optical_mass_percent": 1}}, "band_at_the_fermi_surface": {"slope_over_the_undoped_band's": 0.97, "at_each_pair_of_k_points": [0.96, 0.97], "with_only_the_seven_nearest_put_down_to_the_array": 0.96, "with_the_array's_own_slowing": 0.92, "weight_kept_percent": 91, "on_the_dopant_percent": 3.5, "mostly_in_its_shell": "p", "on_the_replaced_atom_when_undoped_percent": 0.7}, "scattering_potential_for_holes_eV_ang3": 44.0}, "TASK, a meta-GGA made for band gaps": {"k_mesh": "5×5×5, through Γ", "spin": "It was run without spin.", "outcome": "Each dopant gives 1 free hole to the host's valence band, or 7.7×10²⁰ cm⁻³.", "undoped_gap_eV": 1.374, "gap_change_eV": -0.074, "conduction_edge": {"shift_eV": 0.016, "weight_kept_percent": 96, "on_the_dopant_percent": 0.1}, "valence_edge": {"shift_eV": 0.09, "weight_kept_percent": 97, "on_the_dopant_percent": 2.1}, "next_valleys": [{"band": "conduction", "at": "0.25 of the way from K to H", "from_the_edge_when_undoped_eV": 0.022, "change_eV": 0.03}], "free_holes": {"with_the_dopant": {"fermi_level_below_the_valence_edge_eV": 0.419, "fermi_level_below_the_conduction_edge_eV": 1.719, "optical_mass_in_electron_masses": 0.763, "unscreened_plasma_energy_eV": 1.18}, "undoped_in_a_uniform_background": {"gap_change_eV": 0.005, "fermi_level_below_the_valence_edge_eV": 0.44, "optical_mass_in_electron_masses": 0.744, "unscreened_plasma_energy_eV": 1.19}, "undoped_with_rigid_bands": {"fermi_level_below_the_valence_edge_eV": 0.441, "optical_mass_in_electron_masses": 0.743, "optical_mass_by_axis": {"across c": 0.698, "along c": 0.853}, "unscreened_plasma_energy_eV": 1.19, "states_at_the_fermi_level_per_eV_cm3": 3e+21}}, "band_at_the_fermi_surface": {"slope_over_the_undoped_band's": 0.97, "at_each_pair_of_k_points": [0.97, 0.97], "with_only_the_seven_nearest_put_down_to_the_array": 0.97, "with_the_array's_own_slowing": 0.92, "weight_kept_percent": 91, "on_the_dopant_percent": 3.2, "mostly_in_its_shell": "p", "on_the_replaced_atom_when_undoped_percent": 0.7}, "scattering_potential_for_holes_eV_ang3": 44.0}, "LAK, a meta-GGA made for gaps and bonding": {"k_mesh": "5×5×5, through Γ", "spin": "It was run without spin.", "outcome": "Each dopant gives 1 free hole to the host's valence band, or 7.7×10²⁰ cm⁻³.", "undoped_gap_eV": 1.193, "gap_change_eV": -0.064, "conduction_edge": {"shift_eV": 0.023, "weight_kept_percent": 97, "on_the_dopant_percent": 0.2}, "valence_edge": {"shift_eV": 0.087, "weight_kept_percent": 97, "on_the_dopant_percent": 2.0}, "next_valleys": [{"band": "conduction", "at": "0.25 of the way from K to H", "from_the_edge_when_undoped_eV": 0.163, "change_eV": 0.023}], "free_holes": {"with_the_dopant": {"fermi_level_below_the_valence_edge_eV": 0.417, "fermi_level_below_the_conduction_edge_eV": 1.546, "optical_mass_in_electron_masses": 0.778, "unscreened_plasma_energy_eV": 1.17}, "undoped_in_a_uniform_background": {"gap_change_eV": 0.003, "fermi_level_below_the_valence_edge_eV": 0.437, "optical_mass_in_electron_masses": 0.756, "unscreened_plasma_energy_eV": 1.18}, "undoped_with_rigid_bands": {"fermi_level_below_the_valence_edge_eV": 0.437, "optical_mass_in_electron_masses": 0.756, "optical_mass_by_axis": {"across c": 0.715, "along c": 0.852}, "unscreened_plasma_energy_eV": 1.18, "states_at_the_fermi_level_per_eV_cm3": 3e+21}}, "band_at_the_fermi_surface": {"slope_over_the_undoped_band's": 0.97, "at_each_pair_of_k_points": [0.97, 0.97], "with_only_the_seven_nearest_put_down_to_the_array": 0.96, "with_the_array's_own_slowing": 0.92, "weight_kept_percent": 91, "on_the_dopant_percent": 3.3, "mostly_in_its_shell": "p", "on_the_replaced_atom_when_undoped_percent": 0.7}, "scattering_potential_for_holes_eV_ang3": 44.0}, "agreement": "The methods agree on the number of free carriers. At the undoped lattice the gap narrows in HSE06, r²SCAN, TASK and LAK. Against the rigid bands', the optical mass changes by no more than 8% in HSE06, r²SCAN, TASK and LAK."}, "run_times": ["PBEsol relaxation of a doped cell in VASP, 6 runs (72 atoms): 388 to 977 s each on 8 vCPUs (AMD EPYC).", "r²SCAN+rVV10 relaxation of a doped cell in VASP, 3 runs (72 atoms): 1,073 to 3,534 s each on 32 vCPUs (AMD EPYC, Intel Xeon).", "r²SCAN bands of the doped cell in VASP (72 atoms): 1,037 s on 32 vCPUs (Intel Xeon).", "r²SCAN+rVV10 stress of the doped cell in VASP (72 atoms): 1,184 s on 32 vCPUs (AMD EPYC).", "r²SCAN+rVV10 stress of the undoped cell in VASP (72 atoms): 1,370 s on 32 vCPUs (AMD EPYC).", "r²SCAN bands of the undoped cell in VASP (72 atoms): 874 s on 32 vCPUs (Intel Xeon).", "r²SCAN bands of the undoped cell with carriers in a uniform background in VASP (72 atoms): 738 s on 32 vCPUs (AMD EPYC).", "TASK bands of the doped cell in VASP (72 atoms): 1,270 s on 32 vCPUs (AMD EPYC).", "TASK bands of the undoped cell in VASP (72 atoms): 1,032 s on 32 vCPUs (Intel Xeon).", "TASK bands of the undoped cell with carriers in a uniform background in VASP (72 atoms): 1,128 s on 32 vCPUs (AMD EPYC).", "LAK bands of the doped cell in VASP (72 atoms): 722 s on 32 vCPUs (Intel Xeon).", "LAK bands of the undoped cell in VASP (72 atoms): 876 s on 32 vCPUs (Intel Xeon).", "LAK bands of the undoped cell with carriers in a uniform background in VASP (72 atoms): 881 s on 32 vCPUs (AMD EPYC).", "HSE06 bands of the doped cell in VASP (72 atoms): 9,077 s on 32 vCPUs (AMD EPYC).", "HSE06 bands of the undoped cell in VASP (72 atoms): 6,342 s on 32 vCPUs (Intel Xeon).", "HSE06 bands of the undoped cell with carriers in a uniform background in VASP (72 atoms): 6,703 s on 32 vCPUs (AMD EPYC)."]}